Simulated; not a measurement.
{"formula": "Fe2PaWO8", "space_group": "I-4m2", "property": "refractive index and optical absorption", "method": {"name": "r²SCAN+U by independent particles, moved to HSE06's gap, without excitons, local fields, phonons or spin–orbit coupling", "program": "dft", "known_error": "We have no test on magnets, and in our tests on 54 other crystals with direct gaps over 1.2 eV, it missed the refractive index measured below the gap by 3% on average."}, "notes": ["The onsets share the error of HSE06's gap. In our tests on 44 magnetic insulators of 3d metals, HSE06 missed the measured gap, mostly an edge of absorption, by 0.7 eV on average, and was usually too wide.", "The remaining notes are on the crystal's structure and ground state.", "Few compounds of Pa have been made, so a missing competing phase is likelier than usual.", "In our tests on oxides, the gap in r²SCAN with a U missed measured ones by 0.5 eV on average, and was about as often too wide as too narrow.", "r²SCAN+U can choose the wrong magnetic order, or give one to a crystal that really has none."], "caution": "Some of these results are doubtful; see the notes after them.", "structure": {"cell": {"a": 6.565, "c": 6.779}, "sites": [["Fe", "2a", 0, 0, 0], ["Fe", "2c", 0, 0.5, 0.25], ["Pa", "2b", 0, 0, 0.5], ["W", "2d", 0, 0.5, 0.75], ["O", "8i", 0.2072, 0, 0.1872], ["O", "8i", 0.3237, 0, 0.5149]], "relaxed_in": "r²SCAN+U (U = 2.5 eV on Fe and 3 eV on W)", "starting_structure": "a calculated one from the Alexandria database"}, "values": {"refractive_index_at_long_wavelengths": 2.39, "electronic_permittivity": 5.7, "refractive_index_at_589_nm": 2.47, "refractive_index_at_589_nm_by_polarisation": {"across c": 2.45, "along c": 2.51}, "birefringence_at_long_wavelengths": 0.021, "birefringence_at_589_nm": 0.165, "abbe_number": null, "onset_of_direct_absorption_at_1_per_μm_eV": 1.85, "onset_above_band_gap_eV": 0.54, "onset_of_direct_absorption_at_10_per_μm_eV": 3.04, "direct_absorption_at_589_nm_per_μm": 3.7, "efficiency_of_an_ideal_solar_cell_0.5_μm_thick_by_direct_absorption_percent": 14.9}, "ground_state": {"method": "r²SCAN+U", "program": "dft", "energy_above_hull_meV_per_atom": 217, "magnetic_order": "antiferromagnetic"}, "notes_on_the_results": {"notes": ["Every transition is moved up by 0.33 eV, which makes the least direct gap 1.37 eV, as in HSE06. The band gap in HSE06 is 1.32 eV, and without phonons nothing is absorbed between the two. The spectrum's run in the DFT code moved the transitions up by 0.31 eV, and our own script moved them from there to HSE06's direct gap, keeping their dipoles and finding the change in ε₁ by the Kramers–Kronig relation.", "The transition across r²SCAN+U's least direct gap is forbidden or nearly so: its Kane energy 2|p|²/m is under 0.01 eV. No transition at that point up to 3.0 eV higher has a mean Kane energy of 1 eV.", "Direct absorption that is under 1 per μm, but can still matter in a thick piece, begins at the least direct gap of 1.37 eV.", "Some polarisation reaches 1 per μm at 1.83 eV, and at 2.38 eV all of them do, a spread of 0.55 eV. By axis, it is first reached at 1.84 eV across c and 1.92 eV along c. In between, the strongest absorption falls back to 0.98 per μm, at 2.32 eV.", "Up to 8 eV, the mean ε₂, smoothed by 0.1 eV, has peaks of 0.50 at 2.1 eV, 1.5 at 3.0 eV and 6.1 at 4.6 eV.", "Light of 589 nm lies above the direct gap, so the index there is the real part of a complex one, which we haven't tested and which can change fast with the wavelength. The mean index rises by 0.0808 from 656 to 486 nm, for an Abbe number of 18.1, which doesn't count, since the crystal absorbs at or near those wavelengths.", "The mean indices, the absorption, its onsets and the efficiency are from n and k averaged over the three principal polarisations, whose permittivities are the eigenvalues of the complex tensor. The electronic permittivity is the mean of those eigenvalues in the static limit, and so needn't be the mean index squared. At 589 nm the three polarisations have indices of 2.41, 2.42 and 2.58, and coefficients 4πk/λ of 4.4, 5.8 and 0.84 per μm. The calculated state has less symmetry than the space group, so the principal polarisations aren't those that the space group singles out, and this spectrum is that of one domain. A figure across c is from ε averaged over that plane. The onsets that are given for single polarisations are for linear ones, which needn't be these. Where the polarisations differ much, a real film or powder can be far from their mean, depending on its grains' size and orientation.", "Sunlight (AM1.5G) offers 35.5 mA/cm² above the band gap of 1.32 eV, of which a film 500 nm thick on a mirror, with no reflection at its front, absorbs 16.2 by direct transitions. With only the radiative loss of a perfect absorber with that gap, a film's efficiency would be 14.9%.", "In a magnet one shift for all transitions is crude, and those within an ion's own shell, which colour many such crystals, are missing. Its magnetic order, with its orbitals, has less symmetry than the given structure, and so adds to any difference between polarisations. Domains, or warmth, would average that part out. If p, d or f levels of Pa and W form a band edge, spin–orbit coupling mixes them, which can brighten a weak or forbidden transition, though not one that parity forbids, and can shrink the spread between polarisations. r²SCAN+U misplaces the f levels of Pa, so the transitions from or to them are unreliable.", "The order of its spins splits polarisations that the given structure makes alike, so the spread of the onsets is unsure, and the birefringence may owe something to that order.", "The HSE06 gap to which the spectrum is moved is itself unsure. Another state of the electrons lies only 1.0 meV per atom above the one that is taken, and has a gap of about 1.2 eV, so the shift hangs on a very small difference in energy.", "The remaining notes are on the crystal's structure and ground state.", "In rougher runs, whose k-points may differ, another magnetic order lies only 2.7 meV per Fe above the one that is given, and has a gap in r²SCAN+U that is about 0.3 eV narrower."]}, "run_times": {"this_property": ["HSE06 single point with band energies, with its SCF unconverged (24 atoms, 32 k-points, bands at 6 k-points, spin-polarised): 6.2 min on 16 vCPUs (Intel Xeon).", "HSE06 single point with band energies, 2 runs (24 atoms, 32 k-points, bands at 6 k-points, spin-polarised): 18 to 19 min each on 16 vCPUs (Intel Xeon).", "PBEsol+U single point, 2 runs (24 atoms, 12 k-points, spin-polarised): 1.8 to 2.7 min each on 4 vCPUs (Intel Xeon).", "PBEsol+U single point (24 atoms, 12 k-points, spin-polarised): 2.2 min on 16 vCPUs (Intel Xeon).", "PBEsol+U search for the lowest filling of the orbitals (24 atoms, 12 k-points, spin-polarised, light settings): 5.7 min on 4 vCPUs (Intel Xeon).", "r²SCAN+U single point with independent-particle optics, 2 runs (24 atoms, 128 k-points, spin-polarised): 6.7 min (1 k-point for the optics, 85 empty bands) and 80 min (120 empty bands, k·p interpolation between the k-points) on 16 vCPUs (Intel Xeon).", "Together these used 36 vCPU-hours.", "Of these, the runs added for a hybrid functional (methods run: HSE06, PBEsol+U) used 13 vCPU-hours.", "Of these, the runs added for an absorption spectrum (methods run: r²SCAN+U) used 23 vCPU-hours.", "A calculation may also rest on runs that weren't added for it."]}}